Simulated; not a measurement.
{"formula": "V6FeRh", "space_group": "Cmmm", "property": "magnetic ordering temperature, exchange couplings and magnons", "method": {"name": "r²SCAN linear response, with a classical Monte Carlo", "program": "The DFT code and UppASD 6.0.2"}, "notes": ["The spins are turned slightly, with all the electrons free to relax, and the energy is mapped on E = −Σ J e·e over pairs of unit vectors, so a positive J favours parallel spins.", "The model leaves out anisotropy, which can hold a collinear order against a small gain.", "The Curie–Weiss temperature is much rougher than an ordering temperature, and can have the wrong sign where couplings compete.", "A coupling's neighbours are the number of such pairs that an atom of its first site has, on average.", "An element's sites are numbered as they come in the structure.", "The remaining notes are on the crystal's structure and ground state.", "r²SCAN puts the magnetic metals Cr, Fe and Co too low in energy beside many of their compounds, so one that has been made can seem unstable, most of all where that element is among its competing phases.", "r²SCAN can give a metal moments that are too large, or that the real one lacks, and can choose the wrong order."], "structure": {"cell": {"a": 5.942, "b": 8.375, "c": 4.165}, "sites": [["V", "4e", 0.25, 0.25, 0], ["V", "4h", 0.2427, 0, 0.5], ["V", "4j", 0, 0.2482, 0.5], ["Fe", "2a", 0, 0, 0], ["Rh", "2b", 0.5, 0, 0]], "relaxed_in": "r²SCAN", "starting_structure": "a calculated one from the Alexandria database"}, "values": {"curie_temperature_K": null, "mean_field_temperature_K": null, "curie_weiss_temperature_K": -1040, "model_keeps_the_order": false, "magnon_bandwidth_meV": null, "mean_spins_with_what_they_induce_μB": {"V1": 0.58, "V2": 0.58, "V3": 0.77, "Fe": 1.66}, "chief_couplings": [{"pair": "V2–V3", "distance_Å": 2.53, "neighbours": 2, "spins": "opposed", "J_meV": -19.8}, {"pair": "V2–V3", "distance_Å": 2.6, "neighbours": 2, "spins": "opposed", "J_meV": -17.7}, {"pair": "V2–Fe", "distance_Å": 2.53, "neighbours": 2, "spins": "opposed", "J_meV": -30.8}, {"pair": "V1–V3", "distance_Å": 2.56, "neighbours": 4, "spins": "opposed", "J_meV": -19.4}, {"pair": "V1–Fe", "distance_Å": 2.57, "neighbours": 2, "spins": "opposed", "J_meV": -29.1}, {"pair": "V2–V2", "distance_Å": 2.88, "neighbours": 1, "spins": "parallel", "J_meV": -6.8}, {"pair": "V3–Fe", "distance_Å": 4.2, "neighbours": 4, "spins": "parallel", "J_meV": -5.4}, {"pair": "Fe–Fe", "distance_Å": 4.17, "neighbours": 2, "spins": "parallel", "J_meV": -14.7}]}, "ground_state": {"method": "r²SCAN", "program": "dft", "energy_above_hull_meV_per_atom": 42, "magnetic_order": "ferrimagnetic"}, "notes_on_the_results": {"notes": ["In this calculation it is a metal. The moment on Rh (0.15 μB) counts as induced, and not as a spin. Induced moments are by Hirshfeld's partitioning.", "All of one atom's couplings add up to: V1 +65.0, V2 +66.7, V3 +126, Fe +255 meV. In such a sum each counts as positive where it favours this order. The model fades them out between 12 and 24 Å, and each sum is of the faded ones, though the chief couplings are given whole. Couplings that aren't listed change these sums markedly. In the model, parallel spins lie 200 meV per spin above this order, with the structure held.", "Cooled in UppASD, the model ends in a spiral or canted state, 2.0 meV per spin below this order. That gain is 3.5% of the cooled state's energy. In that state the V1–V3 pairs at 2.56 Å that are opposed in this order have a mean cosine of −0.85, and the V3–Fe pairs at 4.20 Å that are parallel in this order have a mean cosine of +0.51.", "In a classical Monte Carlo (UppASD) the cooled state orders at 282 K, against 486 K in mean field. Since that state isn't the collinear order that was calculated, neither of its temperatures is given as a value. Couplings from small turns may not hold so far from the calculated order, so they suggest only that turning some spins would lower it. Pairs with the small moments of V1, V2 and V3 carry 96% of the couplings. Such moments change their size as they turn, which the model leaves out, so the temperatures are rough. In a ferrimagnet the Curie–Weiss temperature describes only the susceptibility far above the transition, and says little about the transition itself.", "The response is on a k-mesh of 1,000 points, with a smearing of 0.1 eV.", "A metal's distant couplings converge slowly. In our test on 142 metals of up to 16 atoms, by the force theorem, a k-mesh 1.5 times as fine, with the couplings faded out by 36 Å, changed the mean-field temperature by a median 1%. It changed those stiffnesses and magnon speeds that we would give as values by a median 3%, and one in ten by over 14%, and it reversed the order's stability against small turns in 9 of the metals."]}, "run_times": {"this_property": ["r²SCAN single point (8 atoms, 160 k-points, spin-polarised, light settings): 10 s on 4 vCPUs (AMD EPYC).", "r²SCAN single point with exchange couplings (8 atoms, 1,000 k-points, spin-polarised): 9.8 min on 16 vCPUs (Intel Xeon).", "UppASD, classical Heisenberg Monte Carlo temperature scan with the model's ground state (7 spins and 13,775 couplings per cell, supercells of some thousands of spins): 26 min on 4 vCPUs (AMD EPYC).", "Together these used 4.3 vCPU-hours."]}}